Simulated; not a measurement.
{"formula": "WMo2Te6", "space_group": "P3m1", "property": "effective masses", "method": {"name": "r²SCAN+rVV10 without spin–orbit coupling or phonons, as the bare bands' conductivity masses, averaged over each edge's carriers at 300 K", "program": "The DFT code and BoltzTraP2 26.3.1", "known_error": "In our tests against HSE06 with spin–orbit coupling, r²SCAN's mean masses were 8% off for the electrons of 12 semiconductors and 13% off for the holes of nine, which were mostly too light."}, "notes": ["A carrier's mass is the harmonic mean over directions.", "The distance to the next band is the least at one k-point, among the states within 0.1 eV of the edge.", "Spin–orbit coupling on its heavy atoms can change the masses markedly.", "Coordinates of k are in the reciprocal axes of the conventional cell.", "The remaining notes are on the crystal's structure and ground state.", "Without spin–orbit coupling, a narrow gap in r²SCAN+rVV10 of a compound of Sb, Te, Hg or Tl can be too wide as well as too narrow.", "With spin–orbit coupling a gap in r²SCAN+rVV10 is usually too narrow, so it needn't be nearer the real one than the gap without."], "values": {"electron_mass_mₑ": 0.68, "electron_masses_by_direction_mₑ": {"in the ab plane": 0.57, "along c": 1.1}, "electron_density_of_states_mass_mₑ": 2.2, "effective_density_of_conduction_states_at_300_K_per_cm3": 8.1e+19, "conduction_bottom_at": "near k = (0.2, 0.2, 0)", "distance_to_the_next_conduction_band_eV": 0.0, "hole_mass_mₑ": 0.88, "hole_masses_by_direction_mₑ": {"in the ab plane": 0.6, "along c": 21}, "hole_density_of_states_mass_mₑ": 1.6, "effective_density_of_valence_states_at_300_K_per_cm3": 5e+19, "valence_top_at": "H", "distance_to_the_next_valence_band_eV": 0.08}, "structure": {"cell": {"a": 3.54, "c": 22.029}, "sites": [["W", "1a", 0, 0, 0], ["Mo", "1a", 0, 0, 0.3557], ["Mo", "1b", "1/3", "2/3", 0.6777], ["Te", "1a", 0, 0, 0.5962], ["Te", "1a", 0, 0, 0.7592], ["Te", "1b", "1/3", "2/3", 0.0816], ["Te", "1b", "1/3", "2/3", 0.2743], ["Te", "1b", "1/3", "2/3", 0.4372], ["Te", "1b", "1/3", "2/3", 0.9183]], "relaxed_in": "r²SCAN+rVV10", "starting_structure": "a calculated one from the Alexandria database"}, "ground_state": {"method": "r²SCAN+rVV10", "program": "dft", "energy_above_hull_meV_per_atom": 22, "magnetic_order": "none"}, "run_times": {"this_property": ["r²SCAN+rVV10 single point with band energies, 2 runs (9 atoms, 144 k-points): 13 s (bands at 1 k-point) and 22 s (bands at 38 k-points) on 4 vCPUs (AMD EPYC).", "r²SCAN+rVV10 single point with band energies, 4 runs (9 atoms, 144 k-points): from 21 s (bands at 191 k-points) to 33 s (bands at 320 k-points) on 16 vCPUs (AMD EPYC), summing to 1.9 min.", "BoltzTraP2, band interpolation and Boltzmann transport (9 atoms, 6 bands, 434 irreducible k-points): 6 s on 4 vCPUs (AMD EPYC).", "Together these used 32 vCPU-minutes."]}}